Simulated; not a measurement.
{"material": "amorphous SiO₂", "defect": "F in place of O", "method": "These results are calculated by density functional theory, in the hybrid HSE06 unless a key names another functional. The film is modelled by 6 periodic cells, with no surface, which were chosen from 12 for a low energy, a wide gap and few dangling bonds. First the learned potential PET-MAD-S 1.6 quenched them from the melt at about 80 K/ps, with springs to keep hot anions from pairing. r²SCAN then aged each by keeping whichever of over 100 local disturbances lowered it, and r²SCAN+rVV10 relaxed it to zero stress. Plain r²SCAN then relaxed its atoms once more. Each site is a random O atom of a cell. The film only relaxes about the defect, and isn't melted or annealed with it, so an impurity that was there during growth may be bonded otherwise. Our plane-wave PAW DFT code relaxed each charge at fixed volume and spin, first in r²SCAN (500 eV) from distorted starts and from the neighbouring charges' structures, and then in HSE06 (450 eV) from the best of those, at the k-point (¼, ¼, ¼), with Γ too for the band edges. Spin–orbit coupling and zero-point motion are left out. Charged cells have Kumagai and Oba's correction, and vertical levels that of Gake et al., both in our own code, with the film's dielectric constants from perturbation theory in r²SCAN, at Γ in one to three of its cells.", "known_error": "In our tests, mostly on vacancies, H and main-group guests in oxides and nitrides, a site's thermodynamic level in HSE06 moved by 0.05 eV in VASP at the same structures (root mean square), by 0.2 in a cell four times as large, and by 0.2 with 60% more starts, which moved a mean of six sites by 0.1. Most hardly moved, and a few by 1 eV or more. Those starts moved HSE06's vertical levels by 0.4 eV, and formation energies in both HSE06 and r²SCAN by 0.2, apart from two sites in Si₃N₄. Where we compared them, HSE06's gaps of such cells lay from about 1.5 eV under measured ones (SiO₂ and AlN) to about 1 over (Nb₂O₅), so whether a level near an edge is in a real film's gap isn't settled.", "check_against_measurements": "In HSE06, eleven vertical levels in amorphous oxides were 0.9 eV from measured absorption, photoemission and detrapping energies (root mean square), which misses our bar of 0.6, though an absorption also has the attraction that these leave out. The error in a change was 1.2 eV, against 2.1 for predicting none. HSE06's thermodynamic levels in two silicate glasses failed against redox potentials in melts: under 80% of pairs were in order, and changes were worse than predicting none. A melt compensates each charge and these cells don't, and the errors follow the defect's charge, by about 1 eV for each unit.", "warnings": ["Some of these results are doubtful; see the notes after them."], "definitions": "A level is the Fermi level at which two relaxed charges are equal in energy, whatever barrier lies between them. A vertical level keeps the atoms of its first charge, and has no attraction between electron and hole. Each method's edges are its own highest filled and lowest empty levels of the same cell with nothing added. They can be tail states, and they and the film's own traps can lie on the miscoordinated atoms that a fast quench leaves. U is the level at which a charge gains an electron less that at which it loses one. It is given only at sites where every carrier is on or beside the defect, so its mean needn't be the difference of the mean levels. A carrier counts as spread if under about half of it lies in a sphere of 15 atoms' volume. So small a cell can't hold a shallow, hydrogen-like state. A state with no unpaired electron is spin-restricted. Each method has its own state of each charge, which is the lowest that it found, except that one with a spread carrier has to be 0.7 eV lower to count, and one with a carrier trapped elsewhere 0.5 eV. Charges that weren't tried can be lower, as the film itself can trap further carriers. A bond is any contact within 0.45 Å of the covalent radii's sum that no third atom bridges at over 80°. Formation energies have the Fermi level at the method's own valence edge, and exchange atoms with F₂ molecules and O₂ molecules. They leave out what the glass itself gained, where undoing the defect shows a gain. An atom's spin or share is that in its Voronoi cell.", "charges_tried": ["+1", "0", "−1"], "site": "4 of 6", "place_angstrom": [10.57, 1.37, 6.57], "bonds_of_the_O_that_was_there_in_r2scan": "Si at 1.63, Si at 1.64 Å", "the_host_cells_atoms_by_number_of_bonds_in_r2scan": {"O": {"2": 72}, "Si": {"4": 36}}, "structure_before_relaxing_made_from_the_r2scan_host": {"lattice_angstrom": [[11.41, 0.223, 0.147], [0.223, 12.046, -0.093], [0.147, -0.094, 12.041]], "positions_angstrom": {"O1": [6.45, 6.72, 9.76], "O2": [2.23, 5.91, 9.3], "O3": [4.02, 2.93, 5.45], "O4": [10.4, 8.56, 7.47], "O5": [5.74, 7.65, 3.22], "O6": [7.11, 5.96, 4.76], "O7": [0.32, 7.21, 5.34], "O8": [8.82, 6.35, 10.98], "O9": [1.37, 2.46, 5.57], "O10": [2.19, 7.84, 0.59], "O11": [10.82, 7.59, 9.81], "O12": [8.54, 3.82, 3.38], "O13": [9.56, 9.75, 0.67], "O14": [0.62, 6.13, 2.06], "O15": [2.11, 3.49, 10.1], "O16": [2.99, 0.72, 0.73], "O17": [9.32, 1.79, 11.4], "O18": [7.53, 3.39, 10.34], "O19": [2.1, 5.39, -0.1], "O20": [8.38, 8.29, 9.2], "O21": [4.98, 0.57, 4.84], "O22": [0.73, 9.84, 1.33], "O23": [10.17, 10.09, 9.67], "O24": [11.16, 5.97, 7.54], "O25": [3.62, 11.52, 2.97], "O26": [10.0, 3.88, 6.52], "O27": [7.49, 8.54, 4.92], "O28": [10.43, 8.42, 2.69], "O29": [8.2, 3.86, 0.78], "O30": [3.13, 5.92, 2.19], "O31": [2.86, -0.24, 10.22], "O32": [2.95, 11.1, 7.57], "O33": [11.42, 5.29, 10.76], "O34": [10.65, 7.32, 0.34], "O35": [8.27, 2.16, 5.46], "O36": [7.47, 8.48, 11.68], "O37": [3.11, 10.21, 0.08], "O38": [9.35, 5.94, 2.15], "O39": [6.85, 1.59, 12.06], "O40": [8.44, 2.44, 8.03], "O41": [0.8, 11.22, 8.96], "O42": [5.89, 10.27, 3.75], "O43": [2.76, 7.3, 4.4], "O44": [5.35, 11.64, 11.32], "O45": [9.19, 6.81, 5.99], "O46": [11.1, 11.71, 11.49], "O47": [2.26, 4.69, 4.49], "O48": [6.73, 4.58, 8.16], "O49": [2.59, 4.38, 7.09], "O50": [1.54, 11.88, 5.49], "O51": [7.61, 9.15, 2.22], "O52": [5.39, 0.44, 1.81], "O53": [3.8, 2.08, 2.99], "O54": [6.28, 2.6, 3.87], "O55": [11.81, 1.99, 10.95], "O56": [10.29, 11.2, 2.79], "O57": [11.46, 3.49, 8.66], "O58": [3.84, 10.42, 5.31], "O59": [6.74, 5.4, 2.25], "O60": [1.11, 9.35, 10.81], "O61": [11.14, 1.33, 4.03], "O62": [2.44, 7.03, 6.97], "O63": [10.72, 1.42, 1.46], "O64": [1.68, 9.3, 5.96], "O65": [4.7, 5.42, 4.09], "O66": [1.8, 1.4, 8.53], "O67": [9.22, 4.8, 8.84], "O68": [4.54, 5.96, 8.07], "O69": [8.6, 1.27, 3.06], "O70": [7.46, 11.13, 0.4], "O71": [6.77, 7.05, 7.12], "Si72": [7.89, 2.45, 3.93], "Si73": [8.23, 4.77, 2.11], "Si74": [3.82, 0.72, 2.11], "Si75": [6.12, 0.23, 0.39], "Si76": [1.97, 6.35, 1.17], "Si77": [8.0, 2.65, 11.69], "Si78": [2.95, 5.78, 7.85], "Si79": [3.76, 11.54, 11.54], "Si80": [0.41, 1.15, 5.37], "Si81": [2.25, 11.88, 8.77], "Si82": [7.95, 3.77, 8.85], "Si83": [1.83, 7.72, 5.65], "Si84": [2.46, 10.69, 6.08], "Si85": [10.61, 7.2, 6.61], "Si86": [1.05, 2.46, 9.49], "Si87": [10.56, 6.99, 1.92], "Si88": [4.66, 11.19, 4.19], "Si89": [10.52, 4.55, 7.9], "Si90": [2.54, 3.59, 5.66], "Si91": [7.95, 9.63, 0.71], "Si92": [9.93, 8.66, 9.0], "Si93": [10.43, 6.55, 10.97], "Si94": [10.15, 0.79, 2.86], "Si95": [11.5, 10.68, 10.33], "Si96": [10.6, 9.87, 1.92], "Si97": [6.05, 6.09, 3.54], "Si98": [10.74, 1.23, 11.89], "Si99": [1.75, 9.32, 0.18], "Si100": [3.17, 5.84, 3.8], "Si101": [6.7, 8.92, 3.54], "Si102": [7.73, 7.46, 10.43], "Si103": [1.66, 4.98, 10.49], "Si104": [4.8, 2.09, 4.31], "Si105": [9.32, 2.41, 6.65], "Si106": [7.63, 7.13, 5.74], "Si107": [6.13, 6.09, 8.27], "F108": [10.57, 1.37, 6.57]}}, "gap_in_hse06_ev": 7.47, "gap_in_r2scan_ev": 6.37, "levels": [{"charges": "+1/0", "above_valence_edge_in_hse06_ev": 4.33, "below_conduction_edge_in_hse06_ev": 3.14, "above_valence_edge_in_r2scan_ev": 3.43, "notes_on_hse06": ["Here the spin changes on the atoms beside the F, and hardly on the F itself."]}, {"charges": "0/−1", "above_valence_edge_in_hse06_ev": 5.89, "below_conduction_edge_in_hse06_ev": 1.58, "above_valence_edge_in_r2scan_ev": 5.08, "notes_on_hse06": ["Here the spin changes on the atoms beside the F, and hardly on the F itself."]}], "vertical_levels": [{"from_charge": "+1", "to_charge": "0", "above_valence_edge_in_hse06_ev": 7.27, "below_conduction_edge_in_hse06_ev": 0.21}, {"from_charge": "0", "to_charge": "+1", "above_valence_edge_in_hse06_ev": 1.51, "below_conduction_edge_in_hse06_ev": 5.97}, {"from_charge": "0", "to_charge": "−1", "above_valence_edge_in_hse06_ev": 7.45, "below_conduction_edge_in_hse06_ev": 0.02}, {"from_charge": "−1", "to_charge": "0", "above_valence_edge_in_hse06_ev": 4.22, "below_conduction_edge_in_hse06_ev": 3.25}], "u_by_charge_in_hse06_ev": {"0": 1.56}, "states_in_hse06": [{"charge": "+1", "unpaired_electrons": 0, "lowest_of_the_charges_tried_at_fermi_levels": "below 4.33 eV", "formation_energy_in_hse06_ev": -2.5, "formation_energy_in_r2scan_ev": -1.61, "correction_included_in_hse06_ev": 0.42, "bonds_of_the_added_F": "Si at 1.77, Si at 1.81 Å", "other_minima": [{"uncorrected_energy_over_this_in_hse06_ev": 0.24, "unpaired_electrons": 0}], "unpaired_electrons_tried_in_either_method": [0], "starts": {"HSE06": 2, "r²SCAN": 10}, "largest_force_ev_per_angstrom": 0.011, "relaxed_positions_of_atoms_that_moved_over_0.15_angstrom": {"Si80": [0.54, 1.17, 5.24], "Si105": [9.19, 2.5, 6.63]}}, {"charge": "0", "unpaired_electrons": 1, "carriers": "on or beside the defect", "lowest_of_the_charges_tried_at_fermi_levels": "above 4.33 eV and below 5.89 eV", "formation_energy_in_hse06_ev": 1.83, "formation_energy_in_r2scan_ev": 1.83, "bonds_of_the_added_F": "Si at 1.58 Å", "atoms_with_most_spin": [{"atom": "Si105", "spin": 0.7, "from_the_added_atom_angstrom": 2.8, "bonds": "O at 1.61, O at 1.64, O at 1.65 Å"}], "other_minima": [{"uncorrected_energy_over_this_in_hse06_ev": -0.2, "unpaired_electrons": 1, "carriers": "some trapped elsewhere in the film"}], "unpaired_electrons_tried_in_either_method": [1], "starts": {"HSE06": 2, "r²SCAN": 17}, "largest_force_ev_per_angstrom": 0.015, "relaxed_positions_of_atoms_that_moved_over_0.15_angstrom": {"O1": [6.3, 7.06, 9.83], "O2": [2.05, 5.92, 9.17], "O4": [10.46, 8.27, 7.51], "O6": [6.95, 6.0, 4.9], "O7": [0.23, 7.08, 5.32], "O8": [8.7, 6.34, 10.86], "O12": [8.46, 3.8, 3.59], "O16": [3.08, 0.6, 0.61], "O17": [9.47, 2.1, 11.37], "O18": [7.42, 3.59, 10.58], "O23": [10.29, 10.09, 9.45], "O24": [11.04, 5.57, 7.36], "O25": [3.76, 11.36, 2.84], "O26": [9.78, 3.28, 6.72], "O28": [10.59, 8.42, 2.7], "O29": [8.24, 3.86, 0.98], "O31": [3.14, -0.41, 10.04], "O32": [2.9, 11.08, 7.39], "O34": [10.41, 7.19, 0.41], "O35": [7.88, 1.99, 5.54], "O37": [3.2, 10.13, -0.02], "O38": [9.39, 5.92, 2.43], "O39": [7.05, 1.54, 12.07], "O40": [7.68, 2.52, 8.15], "O41": [0.92, 11.31, 9.01], "O42": [6.09, 10.35, 3.74], "O43": [2.61, 7.29, 4.27], "O44": [5.53, 11.57, 11.31], "O45": [9.09, 6.67, 6.05], "O46": [10.88, 11.76, 11.34], "O48": [6.57, 4.86, 8.43], "O49": [2.69, 4.46, 6.98], "O50": [1.94, 11.88, 5.06], "O51": [7.77, 9.09, 2.28], "O53": [3.7, 1.95, 2.95], "O54": [6.21, 2.5, 3.69], "O55": [11.98, 1.88, 11.01], "O57": [11.42, 3.27, 8.73], "O58": [3.97, 10.23, 5.22], "O62": [2.33, 7.1, 6.89], "O64": [1.61, 9.32, 5.74], "O66": [2.01, 1.39, 8.58], "O67": [9.14, 4.58, 8.86], "O68": [4.42, 6.22, 8.11], "O70": [7.57, 11.14, 0.55], "O71": [6.71, 7.22, 7.2], "Si73": [8.24, 4.77, 2.32], "Si77": [8.07, 2.76, 11.79], "Si79": [3.92, 11.44, 11.43], "Si80": [0.71, 1.09, 5.2], "Si81": [2.38, 11.85, 8.7], "Si82": [7.69, 3.88, 9.02], "Si83": [1.7, 7.72, 5.54], "Si84": [2.56, 10.62, 5.88], "Si85": [10.56, 6.93, 6.6], "Si89": [10.39, 4.19, 7.91], "Si91": [8.08, 9.64, 0.79], "Si105": [8.68, 2.06, 6.94], "Si107": [5.99, 6.36, 8.38], "F108": [11.19, 0.97, 6.58]}}, {"charge": "−1", "unpaired_electrons": 0, "carriers": "on or beside the defect", "lowest_of_the_charges_tried_at_fermi_levels": "above 5.89 eV", "formation_energy_in_hse06_ev": 7.73, "formation_energy_in_r2scan_ev": 6.9, "correction_included_in_hse06_ev": 0.41, "bonds_of_the_added_F": "Si at 1.57 Å", "other_minima": [{"uncorrected_energy_over_this_in_hse06_ev": -0.27, "unpaired_electrons": 0, "carriers": "some trapped elsewhere in the film"}], "unpaired_electrons_tried_in_either_method": [0, 2], "starts": {"HSE06": 2, "r²SCAN": 16}, "largest_force_ev_per_angstrom": 0.022, "relaxed_positions_of_atoms_that_moved_over_0.15_angstrom": {"O1": [6.33, 7.03, 9.81], "O2": [2.06, 5.88, 9.16], "O3": [4.1, 2.99, 5.28], "O4": [10.5, 8.2, 7.5], "O6": [6.95, 6.01, 4.87], "O7": [0.25, 7.06, 5.31], "O9": [1.52, 2.46, 5.5], "O12": [8.46, 3.84, 3.55], "O16": [3.08, 0.6, 0.59], "O17": [9.47, 2.09, 11.39], "O18": [7.44, 3.61, 10.54], "O19": [2.11, 5.5, -0.25], "O22": [0.82, 9.97, 1.35], "O23": [10.31, 10.05, 9.45], "O24": [11.02, 5.48, 7.28], "O25": [3.78, 11.35, 2.82], "O26": [9.81, 3.09, 6.72], "O28": [10.59, 8.43, 2.7], "O29": [8.21, 3.88, 0.94], "O31": [3.15, -0.45, 10.02], "O32": [2.88, 11.1, 7.37], "O34": [10.44, 7.24, 0.39], "O35": [7.72, 2.23, 5.6], "O37": [3.19, 10.14, -0.02], "O38": [9.37, 5.94, 2.37], "O39": [7.04, 1.54, 12.03], "O40": [7.68, 2.42, 8.17], "O41": [0.92, 11.29, 9.02], "O42": [6.1, 10.36, 3.72], "O43": [2.63, 7.3, 4.28], "O44": [5.52, 11.56, 11.29], "O45": [9.1, 6.68, 5.99], "O46": [10.86, 11.75, 11.34], "O48": [6.56, 4.82, 8.39], "O49": [2.73, 4.46, 6.96], "O50": [2.0, 11.87, 4.98], "O51": [7.76, 9.08, 2.26], "O53": [3.7, 1.95, 2.92], "O54": [6.21, 2.54, 3.59], "O55": [11.98, 1.86, 11.05], "O57": [11.43, 3.3, 8.78], "O58": [4.01, 10.25, 5.21], "O64": [1.65, 9.32, 5.73], "O66": [2.01, 1.4, 8.63], "O67": [9.13, 4.56, 8.79], "O68": [4.43, 6.23, 8.11], "O69": [8.66, 1.3, 3.25], "O70": [7.57, 11.14, 0.52], "O71": [6.73, 7.19, 7.18], "Si72": [7.78, 2.45, 4.05], "Si73": [8.22, 4.78, 2.28], "Si74": [3.86, 0.62, 2.01], "Si79": [3.91, 11.44, 11.41], "Si80": [0.75, 1.07, 5.22], "Si81": [2.37, 11.85, 8.69], "Si82": [7.7, 3.81, 8.95], "Si83": [1.72, 7.71, 5.55], "Si84": [2.58, 10.63, 5.85], "Si85": [10.58, 6.87, 6.58], "Si89": [10.35, 4.07, 7.83], "Si90": [2.64, 3.63, 5.56], "Si105": [8.66, 1.72, 6.94], "Si107": [6.02, 6.32, 8.36], "F108": [11.41, 0.9, 6.69]}}], "notes_on_the_results": {"warnings": ["HSE06 often shares a hole between two O in silica, as at five of our six sites of Al there, where spin resonance finds it on one."]}}